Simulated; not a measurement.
{"guest": "Sb", "face": "tetragonal MoSi₂(110)", "about": "Sb in place of Si, from the face inwards. That bears on whether it gathers at the face of a growing film of MoSi2, or is buried in it. The face was cut from the crystal with a = 3.22, c = 7.87 Å, with Mo and Si outermost.", "method": "Plane-wave PAW DFT in VASP 6.6.1, with its usual datasets at 450 eV. rev-vdW-DF2 made the structures, from the proposals of the learned potential PET-MAD. RPBE, BEEF-vdW and r²SCAN+rVV10 are single points on those, with all lengths scaled to each one's own lattice. The face is an ideal one, in a small cell with no other defect, and energies are electronic unless they say otherwise. The slab is Mo18Si36, 11.4 Å thick with its lowest 18 atoms held, in a cell of 0.54 nm² by 24.9 Å. Its k-mesh is 3×3 for structures and 5×5 for energies, which are extrapolated from a Gaussian smearing of 0.2 eV, and have a dipole correction. The slab's runs have no spin, and each state was tested for a magnet from one start in rev-vdW-DF2. Against rev-vdW-DF2's, lengths are +0.5% in RPBE, +0.0% in BEEF-vdW, -0.5% in r²SCAN+rVV10. The guest is counted from SbH3 less 3/2 H2, in the gas, and the atom that it replaces from solid Si, which needn't be in equilibrium with this compound.", "search": "One Si atom was replaced in each of 3 of its planes. At each site, PET-MAD relaxed 32 starts up to 1.5 Å off the site, and DFT the lowest one or two that stayed within 2.4 Å of it and left the other atoms on theirs. Any structure in which whole planes of the film had slid was set aside, even if lower, since these values are for the unfaulted film. The guest may be lower between the atoms, on top of the face, or where a neighbour has filled the site, none of which is sought here, and nor is any barrier.", "known_errors": ["Our check against measurements, mostly quoted ones, had only lone atoms in pure metals, with no halogen and only two on a lattice site. It added the interstitials' zero-point energies. For the deepest H's energy against the enthalpy of solution in the bulk, in 14 cases (H), rev-vdW-DF2 was off by a mean 0.11 eV (24% of their mean size), and by 21% in the changes between them, which met our mark. The first figure is 42% in RPBE, 52% in BEEF-vdW and 23% in r²SCAN+rVV10. For the face's state against the deepest, beside the enthalpy of segregation, in 15 cases (C, S, Si and H), rev-vdW-DF2 was off by a mean 0.29 eV (23% of their mean size), and by 56% in the changes between them, which missed our mark. The first figure is 25% in RPBE, 25% in BEEF-vdW and 30% in r²SCAN+rVV10. Those on a lattice site were off by 0.70 eV (50%) and 0.75 eV (79%), against measurements that we had marked beforehand as weak.", "In random samples, the differences between a case's states and tops moved by a mean 0.01 eV (1% of their mean size) and at most 0.10 eV, in 174 cases, with two more k-points each way in rev-vdW-DF2. Lone atoms' formation energies then moved by a mean 0.01 eV (1% of their mean size) and at most 0.14 eV, in 171 cases. The Bader charges' grid wasn't tested.", "Our DFT code, a second code with its own datasets, differed on the energies between states and tops by a mean 0.02 eV (1% of their mean size) and at most 0.14 eV, in 122 cases, and in r²SCAN+rVV10 by a mean 0.02 eV (1% of their mean size) and at most 0.15 eV, in 122 cases. It didn't repeat the formation energies.", "On lattice sites, a larger slab moved those differences in rev-vdW-DF2 by a mean 0.11 eV (13% of their mean size) and at most 0.53 eV, in 18 cases, and the formation energies by a mean 0.09 eV (5% of their mean size) and at most 0.59 eV, in 20 cases.", "Between the atoms, a larger slab moved those differences in rev-vdW-DF2 by a mean 0.08 eV (4% of their mean size) and at most 0.37 eV, in 9 cases, and the formation energies by a mean 0.05 eV (4% of their mean size) and at most 0.20 eV, in 9 cases.", "With three times the starts, on the same potential, 1 of 119 states and 1 of 15 tops were new or over 0.05 eV lower."], "sites": [{"site_under_the_outermost_atoms_Å": 0.0, "the_guest_lies": "beside or over the vacancy, rather than in it", "formation_energy_eV": {"rev-vdW-DF2": -1.64, "RPBE": -1.14, "BEEF-vdW": -1.5, "r²SCAN+rVV10": -1.52, "range": "0.50 eV, 34% of their mean size", "signs": "agree"}, "energy_over_that_at_4.5_Å_eV": {"rev-vdW-DF2": -2.24, "RPBE": -2.31, "BEEF-vdW": -2.36, "r²SCAN+rVV10": -2.33, "range": "0.12 eV, 5% of their mean size", "signs": "agree"}, "in_rev-vdW-DF2": {"move_off_the_site_Å": 1.28, "height_over_the_clean_face's_outermost_atoms_Å": 1.28, "nearest_neighbours_Å": {"Si": [2.87, 2.98, 2.98], "Mo": [2.94, 2.94, 3.02]}, "bader_charge_e": -0.1, "largest_move_of_a_film_atom_Å": 0.06, "it_and_its_neighbours_Å": "Sb 0.00 0.00 1.28; Si 1.27 -2.20 -0.06; Mo 2.60 0.06 -0.09; Mo -1.35 -2.22 -0.09; Si 1.27 2.37 -0.03; Si -2.68 0.09 -0.03; Mo -1.35 2.34 -0.09"}}, {"site_under_the_outermost_atoms_Å": 2.3, "the_guest_lies": "in the site", "formation_energy_eV": {"rev-vdW-DF2": 0.58, "RPBE": 1.16, "BEEF-vdW": 0.85, "r²SCAN+rVV10": 0.81, "range": "0.58 eV, 68% of their mean size", "signs": "agree"}, "energy_over_that_at_4.5_Å_eV": {"rev-vdW-DF2": -0.02, "RPBE": -0.01, "BEEF-vdW": -0.01, "r²SCAN+rVV10": 0.0, "range": "0.02 eV, of values near zero", "signs": "too near zero to tell"}, "in_rev-vdW-DF2": {"move_off_the_site_Å": 0.08, "height_over_the_clean_face's_outermost_atoms_Å": -2.19, "nearest_neighbours_Å": {"Mo": [2.62, 2.65, 2.68, 2.68, 2.75], "Si": [2.7, 2.7, 2.7, 2.77, 2.84]}, "bader_charge_e": 0.03, "largest_move_of_a_film_atom_Å": 0.29, "it_and_its_neighbours_Å": "Sb 0.00 0.00 -2.19; Mo 0.70 -1.22 0.02; Mo -1.32 2.29 -2.28; Mo -1.31 -2.33 -2.28; Mo 2.67 -0.04 -2.28; Si 1.35 -2.34 -2.19; Si -2.70 -0.02 -2.22; Si 1.38 2.33 -2.22; Mo 0.68 -1.18 -4.58; Si -0.66 1.15 -4.62; Si -0.70 1.22 0.27"}}, {"site_under_the_outermost_atoms_Å": 4.5, "the_guest_lies": "in the site", "formation_energy_eV": {"rev-vdW-DF2": 0.6, "RPBE": 1.17, "BEEF-vdW": 0.86, "r²SCAN+rVV10": 0.81, "range": "0.57 eV, 66% of their mean size", "signs": "agree"}, "in_rev-vdW-DF2": {"move_off_the_site_Å": 0.06, "height_over_the_clean_face's_outermost_atoms_Å": -4.5, "nearest_neighbours_Å": {"Mo": [2.65, 2.67, 2.67, 2.68, 2.71], "Si": [2.7, 2.7, 2.7, 2.74, 2.76]}, "bader_charge_e": 0.03, "largest_move_of_a_film_atom_Å": 0.17, "it_and_its_neighbours_Å": "Sb 0.00 0.00 -4.50; Mo -1.32 2.30 -4.53; Mo -1.31 -2.33 -4.53; Mo 2.67 -0.03 -4.53; Mo 0.68 -1.18 -2.20; Si 1.35 -2.34 -4.49; Si 1.38 2.33 -4.51; Si -2.70 -0.03 -4.51; Mo 0.68 -1.18 -6.85; Si -0.67 1.16 -6.89; Si -0.66 1.15 -2.08"}}], "run_times": ["rev-vdW-DF2 single points on a crystal at several volumes in VASP, 2 runs (2 to 3 atoms): 395 to 444 s each on 16 vCPUs (AMD EPYC).", "RPBE single points on a crystal at several volumes in VASP, 2 runs (2 to 3 atoms): 23 to 72 s each on 16 vCPUs (AMD EPYC).", "BEEF-vdW single points on a crystal at several volumes in VASP, 2 runs (2 to 3 atoms): 395 to 454 s each on 16 vCPUs (AMD EPYC).", "r²SCAN+rVV10 single points on a crystal at several volumes in VASP, 2 runs (2 to 3 atoms): 367 to 568 s each on 16 vCPUs (AMD EPYC).", "a search with the learned potential PET-MAD, 4 runs (54 atoms): 35 to 63 s each on 16 vCPUs (AMD EPYC, Intel Xeon).", "rev-vdW-DF2 relaxation of a slab in VASP, with the learned potential PET-MAD choosing the steps, 5 runs (54 atoms): 353 to 811 s each on 16 vCPUs (AMD EPYC, Intel Xeon).", "rev-vdW-DF2 single point on a slab in VASP, with Bader's charges by critic2, 4 runs (54 atoms): 398 to 587 s each on 16 vCPUs (AMD EPYC, Intel Xeon).", "RPBE, BEEF-vdW and r²SCAN+rVV10 single points on a slab in VASP, 4 runs (54 atoms): 2,159 to 2,526 s each on 16 vCPUs (AMD EPYC, Intel Xeon).", "rev-vdW-DF2 test for spin in VASP, 4 runs (54 atoms): 1,031 to 5,264 s each on 16 vCPUs (AMD EPYC, Intel Xeon).", "rev-vdW-DF2 relaxation of a molecule, and its single points in four functionals, in VASP, 2 runs (2 to 4 atoms): 132 to 213 s each on 16 vCPUs (AMD EPYC)."]}